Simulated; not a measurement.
{"formula": "ZrAg2Au", "space_group": "I-4m2", "property": "orbital make-up of the electronic states", "method": {"name": "r²SCAN, with Löwdin's projections of the states", "program": "our DFT code", "known_error": "In our tests on 61 crystals, our DFT code and VASP agreed within 0.05 eV on a centre and 1 point on a share nine times in ten, but another choice of orbitals often changes a share by 10 to 60% of itself, and typically moves a centre by 0.1 eV, or by 0.3 for an early metal's d and 0.7 for a metal's p."}, "notes": ["Our DFT code projects the states on free atoms' orbitals, made orthogonal by Löwdin's method, and our own script averages over energy, so counts and shares are approximate.", "A shell's centre is the mean energy of the middle 80% of its filled states, over all its element's atoms, and its marks are the means around their 10% and 90% points. Its count includes its share of the bonds, so a formally empty shell has one too.", "Energies are from the Fermi level, and states are counted down to −12 eV, or −17 for Zr 4d. A shell may have gaps between its marks, so its centre is a mean and needn't be a level. Weight in a distant band can pull a mark far out, and the centre too.", "Densities of states are of both spins, and are converged to about 5%, except beside narrow peaks and in dips. Those at the Fermi level are averaged over about 0.1 eV, so beside a steep edge they take in its tail.", "The rest of the states lies in shells that aren't named, such as most elements' outer s, or in no orbital, as between the atoms. Most metals' empty p shells aren't projected on, so their neighbours' counts and shares take in part of that weight.", "These states are calculated without spin–orbit coupling, which would split Au 5d."], "structure": {"cell": {"a": 4.434, "c": 7.458}, "sites": [["Zr", "2a", 0, 0, 0], ["Ag", "2b", 0, 0, 0.5], ["Ag", "2c", 0, 0.5, 0.25], ["Au", "2d", 0, 0.5, 0.75]], "relaxed_in": "r²SCAN", "starting_structure": "a calculated one from the Alexandria database"}, "values": {"filled_shells": {"Zr 4d": {"electrons_per_atom": 3.2, "centre_eV": -2.41, "lower_mark_eV": -6.2, "upper_mark_eV": -0.2}, "Ag 4d": {"electrons_per_atom": 9.8, "centre_eV": -5.08, "lower_mark_eV": -6.3, "upper_mark_eV": -3.7}, "Au 5d": {"electrons_per_atom": 9.6, "centre_eV": -5.03, "lower_mark_eV": -6.2, "upper_mark_eV": -3.6}}, "states_at_the_fermi_level_per_eV_per_atom": 0.61, "mean_states_per_eV_per_atom_in_ranges_from_the_fermi_level": {"−1.5 to 0 eV": 0.5, "−0.3 to 0 eV": 0.54, "0 to 0.3 eV": 0.69, "0 to 1.5 eV": 0.51}, "shares_at_the_fermi_level_percent": {"Zr 4d": 66, "Ag 4d": 6, "Au 5d": 4, "the rest": 23}, "states_at_the_fermi_level_per_eV_per_atom_of_its_element": {"Zr 4d": 1.61, "Ag 4d": 0.075, "Au 5d": 0.099}}, "ground_state": {"method": "r²SCAN", "program": "our DFT code", "energy_above_hull_meV_per_atom": 82, "magnetic_order": "none"}, "notes_on_the_results": {"notes": ["Within 1.5 eV of the Fermi level the density of states, per eV and atom and averaged over about 0.1 eV, is highest (1.05) at the upper end of that range. Within 1.5 eV of the Fermi level it is lowest (0.26) at +0.70 eV."]}, "run_times": {"this_property": ["Our DFT code, r²SCAN single point with density of states (4 atoms, 10×10×10 k-mesh, 18×18×18 k-mesh for the density of states): 47 s on 4 vCPUs (Intel Xeon)."]}}